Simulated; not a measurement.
{"formula": "Ca2NbN3", "space_group": "C2/c", "property": "surface energy and band edges", "of": {"face": "(2 0 -1)", "termination": "N, with Ca2NbN at 0.13 Å beneath it as cut"}, "method": {"name": "r²SCAN on a slab, with HSE06 for the band edges that are marked so", "program": "dft", "known_error": "In our tests on ten faces, ionisation energies were on average 0.4 eV off in HSE06 and 0.8 in r²SCAN, and up to 1.1 and 1.7 too low (MgO), and seven faces' affinities 0.3 and 0.4 eV off on average, and up to 0.9 and 1.2; the surface energy is untested."}, "notes": ["The cut breaks 10.2 Ca–N (2.39 to 2.48 Å) and 5.1 Nb–N (2.21 Å) bonds per nm², for the two new faces together.", "The slab is bare and stoichiometric. A learned potential (PET-OMat) chose its cut and starting positions, from which r²SCAN relaxed it, with its middle held. A reconstruction may have been missed.", "The remaining notes are on the crystal's structure and ground state.", "The gap in r²SCAN is typically 20 to 30% too narrow, by our tests."], "caution": "The crystal's structure or ground state is in some doubt; see the notes after the results.", "values": {"surface_energy_J_per_m2": 0.69, "ionisation_energy_eV": 3.53, "electron_affinity_eV": 2.09, "ionisation_energy_hse06_eV": 3.88, "electron_affinity_hse06_eV": 1.83, "gap_at_face_eV": 1.44, "tensile_surface_stress_averaged_over_directions_N_per_m": 1.6, "outer_atoms_move_out_from_slab_middle_A": {"N": -0.1}}, "structure": {"cell": {"a": 10.343, "b": 6.724, "c": 5.949, "beta": 116.94}, "sites": [["Ca", "8f", 0.1672, 0.0837, 0.0798], ["Nb", "4e", 0, 0.4195, 0.25], ["N", "4e", 0, 0.1332, 0.25], ["N", "8f", 0.1416, 0.4385, 0.0617]], "relaxed_in": "r²SCAN", "starting_structure": "a guess, made by putting other elements into another crystal's structure, and relaxing or resizing it with learned potentials", "slab": {"atoms": 60, "thickness_A": 23.4, "surface_cell": {"a": 6.72, "b": 6.75, "gamma": 119.9}}}, "ground_state": {"method": "r²SCAN", "program": "dft", "energy_above_hull_meV_per_atom": 17, "magnetic_order": "none"}, "notes_on_the_results": {"notes": ["The remaining notes are on the crystal's structure and ground state.", "The crystal lies 17 meV per atom above another structure of this formula, one from our own calculations in space group Cc."]}, "run_times": {"this_property": ["The learned potential PET-OMat, first guess at the structure, which DFT may not use (12 atoms): 10 s on 4 vCPUs (AMD EPYC).", "The learned potential PET-OMat, screening and relaxations of candidate slabs, 3 runs (at most 128 atoms): from 51 s (1 face) to 6.8 min (13 faces) on 16 vCPUs (AMD EPYC), summing to 8.7 min.", "r²SCAN relaxation in a fixed cell, 8 runs (9 k-points, cell with vacuum): from 11 s (24 atoms, 7 steps) to 30 s (60 atoms, 6 steps) on 16 vCPUs (AMD EPYC), summing to 2.6 min.", "r²SCAN single point, 8 runs (cell with vacuum): from 9 s (24 atoms, 16 k-points) to 24 s (60 atoms, 12 k-points) on 16 vCPUs (AMD EPYC), summing to 2.2 min.", "r²SCAN single point, 7 runs: from 6 s (12 atoms, 54 k-points) to 21 s (36 atoms, 4 k-points, cell with vacuum) on 4 vCPUs (AMD EPYC), summing to 1.7 min.", "r²SCAN single point with band energies, 4 runs (cell with vacuum): from 43 s (60 atoms, 12 k-points, bands at 20 k-points) to 55 s (36 atoms, 16 k-points, bands at 29 k-points) on 16 vCPUs (AMD EPYC), summing to 3.1 min.", "r²SCAN single point with band energies, 2 runs (12 atoms, bands at 1 k-point): 7 s (36 k-points) and 9 s (80 k-points) on 4 vCPUs (AMD EPYC).", "HSE06 single point with band energies (12 atoms, 80 k-points, bands at 1 k-point): 21 s on 16 vCPUs (AMD EPYC).", "HSE06 single point, 4 runs (cell with vacuum): from 20 s to 38 s (both of those: 36 atoms, 4 k-points) on 16 vCPUs (AMD EPYC), summing to 1.8 min.", "Together these used 5.1 vCPU-hours.", "These runs were for 4 cuts of its faces together."]}}